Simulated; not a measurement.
{"material": "amorphous Ta₀.₈Zr₀.₂O₂.₄ on InAs", "family": "amorphous insulators on silicon, germanium and other cubic channels", "design": {"channel": "InAs", "host": "Ta", "guest": "Zr", "share": 0.2, "nitrogen": 0}, "what": "one periodic stack of amorphous Ta₀.₈Zr₀.₂O₂.₄ and InAs(001), with two interfaces", "formula": "In48Ta36Zr9As40O120", "method": "A stack is periodic, with two abrupt interfaces on InAs(001), and has no native oxide, interlayer, hydrogen or fixed charge. Both of the channel's faces end in In. The insulator has just enough extra anions to take the electrons of the faces' cut bonds. The insulator was melted and quenched between the faces by the learned potential PET-MAD, with every mass set to 25 u, under restraints that keep the channel whole, its back bonds free of anions, the anions apart and the film unpolarised. Then r²SCAN relaxed it for up to about eight steps at one k-point, with the channel's inner planes held, and lined up the two sides by the potentials at their atoms. The insulator's edges are medians over 6 cells of the glass alone, which PET-MAD quenched and r²SCAN relaxed. They are from PBE0 with 1/ε∞ of exact exchange, in one snapshot of PET-MAD's zero-point and 300 K vibrations. The channel's edges are HSE06's at r²SCAN's lattice, with the valence edge raised as spin–orbit coupling raises r²SCAN's. The code is our DFT code, but for the channel's lattice and spin–orbit shift and the glass's ε∞, which are VASP's.", "check_against_measurements": {"summary": "This method failed its check, against internal photoemission from one group on 12 channels and photoemission from seven groups on silicon. Between channels, a change in the insulator's conduction edge over the channel's valence edge was 0.68 eV off (root mean square), where 0.5 was allowed and predicting no change gives 0.70. A change of insulator was 0.69 eV off for electrons, against 0.64, and 0.87 for holes, against 0.92. Without silica, both were about twice as far off as predicting no change. Against internal photoemission, the conduction edges of insulators other than silica lay 0.5 eV too low on silicon, on average, and 0.5 eV too high on germanium. Barriers for holes were 0.7 eV too high on average, and Al₂O₃'s and HfO₂'s on silicon 0.9 to 2.3 eV too high. Nine of the alloy channels weren't compared, SiGe among them. The channel's gap, which the barrier for electrons subtracts, is unchecked, as are the density, the permittivity and the bonds.", "properties": {}}, "caveats": ["The potential feels no long-range field, and it sets where the ions near the interface end up, and so the interface's dipole. Melting eight pairs again in r²SCAN moved their mean barriers by up to 0.7 eV, and the standard errors leave that out.", "A stack has a gap if r²SCAN gives it over 0.3 eV at its one k-point. The others are averaged in, and the mean is unsound if they are the majority.", "By our own rule, a cell is partly crystallised if its cations' strongest Bragg peak is over half a perfect crystal's. Glassy ones have 0.15 to 0.4 of it, and some lie between.", "The hybrid's gaps of these glasses can miss those of real films by about 2 eV either way. Silica's is 9.9 eV against a measured 8.9 (Afanas'ev and Stesmans, 2000)."], "this_stack": {"electron_barrier_ev": 2.519, "hole_barrier_ev": 2.807, "r2scan_gap_at_one_k_point_ev": 1.261}, "mean_of_all_stacks": {"electron_barrier_ev": 2.699, "hole_barrier_ev": 2.628, "percent_with_a_gap": 100.0}, "partly_crystallised": false, "strongest_bragg_peak_of_the_cations": 0.192, "mean_atom_of_the_channel_faces": {"bonds_to_insulator_anions": 2.375, "bonds_to_insulator_cations": 0.0, "bonds_along_the_face": 0.0, "share_with_under_four_bonds": 0.0}, "largest_force_left_ev_angstrom": 0.049, "quench_ps": 13.8, "structure_from_learned_potential": {"lattice_angstrom": [[12.219, 0.0, 0.0], [0.0, 12.219, 0.0], [0.0, 0.0, 33.303]], "sites_fractional": [["In", 0.983, 0.9904, 0.4627], ["In", 0.2359, 0.2292, 0.4595], ["In", 0.9699, 0.4563, 0.4567], ["In", 0.2847, 0.769, 0.4598], ["In", 0.5232, 0.9909, 0.4511], ["In", 0.7539, 0.2258, 0.4648], ["In", 0.5413, 0.5283, 0.447], ["In", 0.7587, 0.7539, 0.4621], ["As", 0.1284, 0.3687, 0.4133], ["As", 0.3769, 0.1181, 0.4144], ["As", 0.1283, 0.875, 0.4174], ["As", 0.3749, 0.6242, 0.4106], ["As", 0.6445, 0.3667, 0.4132], ["As", 0.878, 0.1218, 0.4113], ["As", 0.6399, 0.8632, 0.4064], ["As", 0.8733, 0.6164, 0.4157], ["In", 0.0006, 0.2489, 0.3665], ["In", 0.2479, 0.9972, 0.3674], ["In", 0.0026, 0.7479, 0.3695], ["In", 0.2476, 0.4984, 0.3664], ["In", 0.5016, 0.2517, 0.3684], ["In", 0.7531, 0.0025, 0.3652], ["In", 0.4991, 0.7501, 0.3651], ["In", 0.7526, 0.5007, 0.3655], ["As", 0.125, 0.125, 0.321], ["As", 0.375, 0.375, 0.321], ["As", 0.125, 0.625, 0.321], ["As", 0.375, 0.875, 0.321], ["As", 0.625, 0.125, 0.321], ["As", 0.875, 0.375, 0.321], ["As", 0.625, 0.625, 0.321], ["As", 0.875, 0.875, 0.321], ["In", 0.0, 0.0, 0.2752], ["In", 0.25, 0.25, 0.2752], ["In", 0.0, 0.5, 0.2752], ["In", 0.25, 0.75, 0.2752], ["In", 0.5, 0.0, 0.2752], ["In", 0.75, 0.25, 0.2752], ["In", 0.5, 0.5, 0.2752], ["In", 0.75, 0.75, 0.2752], ["As", 0.125, 0.375, 0.2293], ["As", 0.375, 0.125, 0.2293], ["As", 0.125, 0.875, 0.2293], ["As", 0.375, 0.625, 0.2293], ["As", 0.625, 0.375, 0.2293], ["As", 0.875, 0.125, 0.2293], ["As", 0.625, 0.875, 0.2293], ["As", 0.875, 0.625, 0.2293], ["In", 0.0, 0.25, 0.1834], ["In", 0.25, 0.0, 0.1834], ["In", 0.0, 0.75, 0.1834], ["In", 0.25, 0.5, 0.1834], ["In", 0.5, 0.25, 0.1834], ["In", 0.75, 0.0, 0.1834], ["In", 0.5, 0.75, 0.1834], ["In", 0.75, 0.5, 0.1834], ["As", 0.125, 0.125, 0.1376], ["As", 0.375, 0.375, 0.1376], ["As", 0.125, 0.625, 0.1376], ["As", 0.375, 0.875, 0.1376], ["As", 0.625, 0.125, 0.1376], ["As", 0.875, 0.375, 0.1376], ["As", 0.625, 0.625, 0.1376], ["As", 0.875, 0.875, 0.1376], ["In", 0.9911, 0.006, 0.0929], ["In", 0.2577, 0.2481, 0.0902], ["In", 0.9961, 0.5022, 0.0942], ["In", 0.2379, 0.7646, 0.0945], ["In", 0.4941, 0.0071, 0.0889], ["In", 0.7441, 0.2536, 0.0911], ["In", 0.486, 0.5174, 0.0923], ["In", 0.7477, 0.7547, 0.0889], ["As", 0.1302, 0.3854, 0.0506], ["As", 0.381, 0.1413, 0.0349], ["As", 0.1207, 0.8916, 0.0466], ["As", 0.3662, 0.6552, 0.0487], ["As", 0.6158, 0.3894, 0.0506], ["As", 0.8648, 0.1217, 0.045], ["As", 0.6346, 0.9018, 0.0434], ["As", 0.8724, 0.6149, 0.0465], ["In", 0.9999, 0.2563, 0.0126], ["In", 0.2282, 0.0277, 0.9963], ["In", 0.9991, 0.7528, 0.0069], ["In", 0.2292, 0.5341, 0.007], ["In", 0.5233, 0.2834, 0.9906], ["In", 0.7113, 0.065, 0.9876], ["In", 0.5133, 0.7685, 0.0029], ["In", 0.7658, 0.4644, 0.0019], ["O", 0.4918, 0.2296, 0.6075], ["O", 0.0416, 0.641, 0.7684], ["O", 0.9142, 0.3132, 0.4879], ["O", 0.6199, 0.9116, 0.8657], ["O", 0.0958, 0.6192, 0.976], ["Zr", 0.1824, 0.3967, 0.8651], ["O", 0.2158, 0.143, 0.8921], ["O", 0.3485, 0.9663, 0.807], ["O", 0.8029, 0.6828, 0.6062], ["O", 0.8138, 0.9876, 0.9331], ["O", 0.8584, 0.8933, 0.7382], ["O", 0.1741, 0.7427, 0.9118], ["O", 0.4315, 0.8522, 0.4801], ["O", 0.4636, 0.7763, 0.8854], ["Ta", 0.3046, 0.0397, 0.8543], ["O", 0.8737, 0.7735, 0.8127], ["O", 0.0007, 0.1614, 0.8574], ["O", 0.3717, 0.8984, 0.6561], ["O", 0.8896, 0.8673, 0.6505], ["Zr", 0.6391, 0.4194, 0.8937], ["O", 0.6649, 0.3855, 0.7484], ["Ta", 0.6292, 0.1257, 0.6183], ["O", 0.4033, 0.9794, 0.8927], ["O", 0.6456, 0.8736, 0.6806], ["Ta", 0.1247, 0.4815, 0.5414], ["Ta", 0.9092, 0.9166, 0.7905], ["O", 0.5337, 0.3974, 0.9425], ["O", 0.0573, 0.1172, 0.5716], ["O", 0.8827, 0.101, 0.5108], ["Zr", 0.3179, 0.8232, 0.9193], ["Zr", 0.0654, 0.8719, 0.8961], ["O", 0.9108, 0.2029, 0.924], ["O", 0.4032, 0.6426, 0.511], ["Ta", 0.1426, 0.1078, 0.6176], ["O", 0.2354, 0.9499, 0.7258], ["O", 0.2166, 0.9261, 0.9483], ["O", 0.4248, 0.6103, 0.8228], ["O", 0.749, 0.9459, 0.8012], ["O", 0.3374, 0.3868, 0.85], ["O", 0.1024, 0.4897, 0.8296], ["O", 0.679, 0.2259, 0.985], ["Zr", 0.4086, 0.9388, 0.5959], ["O", 0.272, 0.7764, 0.784], ["O", 0.9221, 0.0636, 0.6948], ["O", 0.2471, 0.4577, 0.5], ["Ta", 0.056, 0.1767, 0.8028], ["Zr", 0.7935, 0.9501, 0.6878], ["O", 0.3993, 0.4152, 0.7718], ["Ta", 0.9947, 0.2076, 0.5245], ["O", 0.893, 0.5463, 0.8315], ["O", 0.2245, 0.7328, 0.6272], ["O", 0.2404, 0.9585, 0.5811], ["Ta", 0.8137, 0.3426, 0.7603], ["O", 0.0773, 0.5319, 0.5933], ["Ta", 0.0804, 0.6167, 0.9185], ["O", 0.4332, 0.0666, 0.556], ["O", 0.6957, 0.275, 0.6154], ["O", 0.5406, 0.5829, 0.7551], ["O", 0.3528, 0.4544, 0.9763], ["O", 0.1208, 0.1702, 0.9741], ["O", 0.4558, 0.8139, 0.566], ["O", 0.6019, 0.6719, 0.4748], ["O", 0.8052, 0.6762, 0.5192], ["Ta", 0.5496, 0.9234, 0.916], ["O", 0.0297, 0.5447, 0.5064], ["O", 0.3612, 0.6658, 0.9434], ["O", 0.0618, 0.8828, 0.7861], ["O", 0.6915, 0.6701, 0.8487], ["O", 0.9573, 0.3211, 0.7907], ["O", 0.2913, 0.5981, 0.7375], ["Ta", 0.8928, 0.8073, 0.6004], ["O", 0.8574, 0.4869, 0.7586], ["O", 0.181, 0.2809, 0.8152], ["O", 0.691, 0.2761, 0.5209], ["Ta", 0.0866, 0.1721, 0.9183], ["Ta", 0.215, 0.9143, 0.7795], ["O", 0.9802, 0.8167, 0.9461], ["O", 0.0959, 0.1551, 0.4856], ["O", 0.7191, 0.0827, 0.6606], ["O", 0.6084, 0.4677, 0.832], ["Ta", 0.8498, 0.6753, 0.8535], ["O", 0.6373, 0.861, 0.5154], ["Ta", 0.456, 0.5464, 0.9502], ["Ta", 0.3511, 0.2931, 0.804], ["O", 0.1671, 0.0644, 0.8102], ["O", 0.0555, 0.2085, 0.6481], ["O", 0.0679, 0.3277, 0.9063], ["Zr", 0.2113, 0.8645, 0.6723], ["Ta", 0.2058, 0.5826, 0.6233], ["Ta", 0.5515, 0.448, 0.7802], ["O", 0.5324, 0.005, 0.6276], ["O", 0.5629, 0.4663, 0.6281], ["O", 0.035, 0.785, 0.5807], ["O", 0.9435, 0.0724, 0.7885], ["O", 0.4411, 0.7935, 0.7201], ["O", 0.9293, 0.9426, 0.8591], ["Ta", 0.3595, 0.1812, 0.7005], ["O", 0.6937, 0.0841, 0.5714], ["Ta", 0.8926, 0.3748, 0.9204], ["Zr", 0.4109, 0.686, 0.7664], ["O", 0.1906, 0.5224, 0.9059], ["Ta", 0.76, 0.3148, 0.5672], ["O", 0.5561, 0.6074, 0.9854], ["O", 0.7464, 0.2444, 0.7981], ["Ta", 0.9873, 0.1931, 0.6987], ["O", 0.7973, 0.3607, 0.8774], ["Ta", 0.3831, 0.2098, 0.5603], ["Ta", 0.3758, 0.496, 0.526], ["Ta", 0.6028, 0.9271, 0.806], ["O", 0.0274, 0.0276, 0.9178], ["Ta", 0.5342, 0.6741, 0.8529], ["O", 0.3998, 0.3826, 0.5699], ["O", 0.3298, 0.4944, 0.6375], ["O", 0.8405, 0.8993, 0.4802], ["O", 0.6503, 0.8277, 0.9443], ["O", 0.5904, 0.646, 0.5555], ["Ta", 0.735, 0.6161, 0.5608], ["O", 0.5338, 0.7827, 0.805], ["Ta", 0.81, 0.8292, 0.9446], ["O", 0.4412, 0.8691, 0.9587], ["Zr", 0.7475, 0.9909, 0.5197], ["O", 0.2583, 0.192, 0.5898], ["Ta", 0.4452, 0.3885, 0.6286], ["O", 0.9612, 0.5137, 0.9124], ["O", 0.4228, 0.3081, 0.6795], ["O", 0.7532, 0.1166, 0.8624], ["O", 0.2557, 0.1341, 0.6644], ["O", 0.1126, 0.9724, 0.6431], ["Ta", 0.8779, 0.0734, 0.8873], ["O", 0.8981, 0.2617, 0.5702], ["O", 0.8225, 0.8074, 0.998], ["O", 0.2602, 0.5552, 0.5662], ["O", 0.3171, 0.2099, 0.753], ["O", 0.2082, 0.9109, 0.8677], ["O", 0.6544, 0.0754, 0.4799], ["O", 0.5344, 0.564, 0.8977], ["O", 0.1369, 0.7528, 0.7042], ["O", 0.003, 0.711, 0.8762], ["O", 0.5929, 0.0478, 0.9408], ["O", 0.0806, 0.1875, 0.7416], ["O", 0.5904, 0.2689, 0.879], ["Ta", 0.0011, 0.4997, 0.7864], ["O", 0.1295, 0.5545, 0.6712], ["O", 0.3387, 0.2395, 0.5088], ["O", 0.7553, 0.4543, 0.9397], ["Ta", 0.5067, 0.9159, 0.6977], ["O", 0.8671, 0.2845, 0.7111], ["O", 0.8249, 0.9022, 0.5687], ["Ta", 0.1453, 0.8636, 0.5509], ["O", 0.3729, 0.1702, 0.8386], ["O", 0.5661, 0.9477, 0.75], ["Ta", 0.6313, 0.1995, 0.8322], ["O", 0.5578, 0.0709, 0.82], ["O", 0.8151, 0.7076, 0.9107], ["O", 0.464, 0.0737, 0.7007], ["O", 0.0928, 0.4578, 0.7427], ["O", 0.0673, 0.9406, 0.5158], ["Ta", 0.1456, 0.6054, 0.7256], ["O", 0.5212, 0.2799, 0.8008], ["O", 0.0924, 0.3342, 0.5407], ["O", 0.2193, 0.7706, 0.5186], ["O", 0.4889, 0.4392, 0.4965], ["O", 0.9077, 0.3687, 0.9794], ["Ta", 0.5184, 0.7599, 0.5161], ["O", 0.7727, 0.4686, 0.5628]]}, "structure_after_r2scan": {"lattice_angstrom": [[12.219, 0.0, 0.0], [0.0, 12.219, 0.0], [0.0, 0.0, 33.303]], "sites_fractional": [["In", 0.9812, 0.987, 0.4619], ["In", 0.2321, 0.2273, 0.4604], ["In", 0.9679, 0.4529, 0.4582], ["In", 0.2816, 0.7668, 0.4613], ["In", 0.5214, 0.9883, 0.4533], ["In", 0.7526, 0.2229, 0.4675], ["In", 0.5377, 0.5244, 0.4485], ["In", 0.7567, 0.7505, 0.4628], ["As", 0.1269, 0.3679, 0.4141], ["As", 0.3767, 0.1172, 0.416], ["As", 0.1284, 0.8728, 0.4174], ["As", 0.3733, 0.6227, 0.412], ["As", 0.6437, 0.3646, 0.4148], ["As", 0.8751, 0.1212, 0.4124], ["As", 0.6377, 0.8622, 0.4075], ["As", 0.8737, 0.6139, 0.4164], ["In", 0.9991, 0.2476, 0.3672], ["In", 0.2483, 0.9971, 0.368], ["In", 0.0016, 0.746, 0.3698], ["In", 0.2469, 0.4976, 0.367], ["In", 0.5011, 0.2508, 0.3692], ["In", 0.7514, 0.0011, 0.3659], ["In", 0.4975, 0.7487, 0.3659], ["In", 0.7514, 0.4989, 0.3663], ["As", 0.125, 0.125, 0.321], ["As", 0.375, 0.375, 0.321], ["As", 0.125, 0.625, 0.321], ["As", 0.375, 0.875, 0.321], ["As", 0.625, 0.125, 0.321], ["As", 0.875, 0.375, 0.321], ["As", 0.625, 0.625, 0.321], ["As", 0.875, 0.875, 0.321], ["In", 0.0, 0.0, 0.2752], ["In", 0.25, 0.25, 0.2752], ["In", 0.0, 0.5, 0.2752], ["In", 0.25, 0.75, 0.2752], ["In", 0.5, 0.0, 0.2752], ["In", 0.75, 0.25, 0.2752], ["In", 0.5, 0.5, 0.2752], ["In", 0.75, 0.75, 0.2752], ["As", 0.125, 0.375, 0.2293], ["As", 0.375, 0.125, 0.2293], ["As", 0.125, 0.875, 0.2293], ["As", 0.375, 0.625, 0.2293], ["As", 0.625, 0.375, 0.2293], ["As", 0.875, 0.125, 0.2293], ["As", 0.625, 0.875, 0.2293], ["As", 0.875, 0.625, 0.2293], ["In", 0.0, 0.25, 0.1834], ["In", 0.25, 0.0, 0.1834], ["In", 0.0, 0.75, 0.1834], ["In", 0.25, 0.5, 0.1834], ["In", 0.5, 0.25, 0.1834], ["In", 0.75, 0.0, 0.1834], ["In", 0.5, 0.75, 0.1834], ["In", 0.75, 0.5, 0.1834], ["As", 0.125, 0.125, 0.1376], ["As", 0.375, 0.375, 0.1376], ["As", 0.125, 0.625, 0.1376], ["As", 0.375, 0.875, 0.1376], ["As", 0.625, 0.125, 0.1376], ["As", 0.875, 0.375, 0.1376], ["As", 0.625, 0.625, 0.1376], ["As", 0.875, 0.875, 0.1376], ["In", 0.9913, 0.0049, 0.0926], ["In", 0.2595, 0.2454, 0.0897], ["In", 0.9979, 0.5005, 0.0933], ["In", 0.2378, 0.7638, 0.094], ["In", 0.4979, 0.0037, 0.0877], ["In", 0.7452, 0.2517, 0.0908], ["In", 0.4882, 0.5144, 0.0918], ["In", 0.7488, 0.7533, 0.088], ["As", 0.1322, 0.3822, 0.0495], ["As", 0.3813, 0.1363, 0.0344], ["As", 0.1144, 0.8834, 0.0458], ["As", 0.3653, 0.6512, 0.0484], ["As", 0.6131, 0.383, 0.0496], ["As", 0.8601, 0.115, 0.0444], ["As", 0.6378, 0.8984, 0.0407], ["As", 0.8706, 0.61, 0.0451], ["In", 0.9994, 0.2494, 0.0145], ["In", 0.2287, 0.0149, 0.9982], ["In", 0.9959, 0.7447, 0.0036], ["In", 0.2328, 0.5287, 0.0053], ["In", 0.5221, 0.2768, 0.9888], ["In", 0.7135, 0.0614, 0.983], ["In", 0.5092, 0.7629, 0.003], ["In", 0.7617, 0.4593, 0.0009], ["O", 0.491, 0.2233, 0.6081], ["O", 0.05, 0.6246, 0.7728], ["O", 0.9123, 0.3099, 0.4893], ["O", 0.5935, 0.9264, 0.8581], ["O", 0.0978, 0.6125, 0.9738], ["Zr", 0.1796, 0.3703, 0.8678], ["O", 0.2096, 0.1479, 0.8903], ["O", 0.3475, 0.9605, 0.8083], ["O", 0.8069, 0.6817, 0.6063], ["O", 0.8136, 0.9799, 0.9317], ["O", 0.8632, 0.8717, 0.7392], ["O", 0.174, 0.7292, 0.9077], ["O", 0.429, 0.8483, 0.4814], ["O", 0.459, 0.769, 0.8806], ["Ta", 0.2985, 0.039, 0.8544], ["O", 0.88, 0.751, 0.8109], ["O", 0.9931, 0.1523, 0.8561], ["O", 0.364, 0.8847, 0.6552], ["O", 0.8687, 0.8691, 0.6549], ["Zr", 0.6407, 0.4056, 0.8923], ["O", 0.6625, 0.3911, 0.7507], ["Ta", 0.6227, 0.1188, 0.6205], ["O", 0.3922, 0.9765, 0.8941], ["O", 0.6355, 0.8543, 0.6675], ["Ta", 0.1247, 0.476, 0.5422], ["Ta", 0.9121, 0.8964, 0.7907], ["O", 0.5319, 0.3901, 0.9399], ["O", 0.0557, 0.1108, 0.5724], ["O", 0.8783, 0.0997, 0.5125], ["Zr", 0.3152, 0.8147, 0.9177], ["Zr", 0.0619, 0.8549, 0.8918], ["O", 0.9091, 0.185, 0.9248], ["O", 0.4033, 0.6381, 0.514], ["Ta", 0.1392, 0.0967, 0.6191], ["O", 0.231, 0.9359, 0.728], ["O", 0.2206, 0.9103, 0.9506], ["O", 0.4497, 0.5864, 0.8164], ["O", 0.753, 0.9236, 0.8036], ["O", 0.3345, 0.3733, 0.8514], ["O", 0.0954, 0.4705, 0.8356], ["O", 0.6783, 0.2218, 0.9811], ["Zr", 0.3989, 0.936, 0.5956], ["O", 0.2799, 0.764, 0.7851], ["O", 0.894, 0.0543, 0.699], ["O", 0.2479, 0.4556, 0.5011], ["Ta", 0.0499, 0.1649, 0.8015], ["Zr", 0.7641, 0.9367, 0.6961], ["O", 0.391, 0.4102, 0.7729], ["Ta", 0.9933, 0.2027, 0.5258], ["O", 0.8866, 0.5253, 0.832], ["O", 0.2205, 0.7181, 0.6313], ["O", 0.2325, 0.9546, 0.5815], ["Ta", 0.8082, 0.345, 0.7587], ["O", 0.0756, 0.5213, 0.5947], ["Ta", 0.085, 0.5996, 0.9167], ["O", 0.4301, 0.063, 0.5565], ["O", 0.6981, 0.2611, 0.618], ["O", 0.5371, 0.5709, 0.7474], ["O", 0.3591, 0.4476, 0.977], ["O", 0.117, 0.1533, 0.9754], ["O", 0.4549, 0.8146, 0.5665], ["O", 0.5986, 0.6685, 0.4754], ["O", 0.8053, 0.6664, 0.5178], ["Ta", 0.5438, 0.921, 0.9122], ["O", 0.0295, 0.5406, 0.5079], ["O", 0.3606, 0.6568, 0.9417], ["O", 0.0666, 0.8667, 0.7919], ["O", 0.692, 0.6753, 0.8471], ["O", 0.9559, 0.3112, 0.7901], ["O", 0.2961, 0.5939, 0.7351], ["Ta", 0.8883, 0.8119, 0.6052], ["O", 0.8683, 0.4827, 0.7571], ["O", 0.1788, 0.2698, 0.815], ["O", 0.6923, 0.2695, 0.5247], ["Ta", 0.0797, 0.1569, 0.9205], ["Ta", 0.2179, 0.9001, 0.782], ["O", 0.9796, 0.809, 0.9431], ["O", 0.0924, 0.151, 0.4861], ["O", 0.697, 0.0717, 0.6658], ["O", 0.6192, 0.4605, 0.8323], ["Ta", 0.8531, 0.6578, 0.8529], ["O", 0.637, 0.857, 0.5151], ["Ta", 0.4586, 0.5402, 0.9487], ["Ta", 0.3486, 0.2858, 0.804], ["O", 0.1649, 0.0567, 0.8105], ["O", 0.0445, 0.19, 0.6492], ["O", 0.0604, 0.3138, 0.9097], ["Zr", 0.205, 0.8517, 0.6744], ["Ta", 0.2015, 0.5688, 0.6261], ["Ta", 0.5422, 0.4509, 0.7828], ["O", 0.5118, 0.0068, 0.6324], ["O", 0.5598, 0.4543, 0.6336], ["O", 0.0329, 0.7889, 0.5856], ["O", 0.9433, 0.054, 0.7891], ["O", 0.4462, 0.7947, 0.719], ["O", 0.9211, 0.9248, 0.8591], ["Ta", 0.3549, 0.165, 0.7029], ["O", 0.6829, 0.0653, 0.5748], ["Ta", 0.8923, 0.3623, 0.9217], ["Zr", 0.4203, 0.6811, 0.7622], ["O", 0.1937, 0.5005, 0.9078], ["Ta", 0.7603, 0.312, 0.5705], ["O", 0.5578, 0.6039, 0.9833], ["O", 0.747, 0.2438, 0.7976], ["Ta", 0.9703, 0.1777, 0.699], ["O", 0.7982, 0.3431, 0.8789], ["Ta", 0.3791, 0.2061, 0.5615], ["Ta", 0.3753, 0.4912, 0.5284], ["Ta", 0.6066, 0.9198, 0.7995], ["O", 0.0299, 0.0124, 0.9142], ["Ta", 0.5394, 0.6667, 0.8516], ["O", 0.4011, 0.3761, 0.5721], ["O", 0.3239, 0.4779, 0.6406], ["O", 0.839, 0.8968, 0.4804], ["O", 0.6526, 0.8223, 0.9326], ["O", 0.5936, 0.6499, 0.5576], ["Ta", 0.7378, 0.6151, 0.5617], ["O", 0.5324, 0.7777, 0.8004], ["Ta", 0.8089, 0.8175, 0.9405], ["O", 0.4461, 0.8572, 0.9556], ["Zr", 0.7472, 0.9858, 0.5211], ["O", 0.2562, 0.1848, 0.5921], ["Ta", 0.4423, 0.3767, 0.6319], ["O", 0.9615, 0.501, 0.9136], ["O", 0.4237, 0.2881, 0.6812], ["O", 0.7496, 0.1043, 0.8592], ["O", 0.2511, 0.1211, 0.6659], ["O", 0.1078, 0.9614, 0.6447], ["Ta", 0.8745, 0.0621, 0.8846], ["O", 0.8999, 0.2623, 0.5716], ["O", 0.8136, 0.7925, 0.9934], ["O", 0.2606, 0.546, 0.5691], ["O", 0.3102, 0.2027, 0.7539], ["O", 0.2064, 0.9041, 0.8672], ["O", 0.6524, 0.073, 0.4818], ["O", 0.5371, 0.5593, 0.8959], ["O", 0.13, 0.7409, 0.7067], ["O", 0.004, 0.6931, 0.8738], ["O", 0.5895, 0.0418, 0.9384], ["O", 0.0681, 0.1719, 0.7408], ["O", 0.5902, 0.2563, 0.8759], ["Ta", 0.0068, 0.4809, 0.7887], ["O", 0.1245, 0.5412, 0.6741], ["O", 0.332, 0.2368, 0.5106], ["O", 0.754, 0.4464, 0.9388], ["Ta", 0.5077, 0.9087, 0.69], ["O", 0.8596, 0.2817, 0.7103], ["O", 0.824, 0.8991, 0.5694], ["Ta", 0.137, 0.8593, 0.5513], ["O", 0.3812, 0.16, 0.8375], ["O", 0.6177, 0.9314, 0.7376], ["Ta", 0.6312, 0.191, 0.8277], ["O", 0.5676, 0.0702, 0.8015], ["O", 0.8177, 0.6894, 0.9098], ["O", 0.456, 0.0541, 0.7081], ["O", 0.1053, 0.4438, 0.7466], ["O", 0.0604, 0.9365, 0.5159], ["Ta", 0.1481, 0.5939, 0.728], ["O", 0.5197, 0.2822, 0.7998], ["O", 0.0933, 0.3284, 0.5407], ["O", 0.2126, 0.7649, 0.5198], ["O", 0.4884, 0.4354, 0.4985], ["O", 0.9014, 0.3561, 0.9805], ["Ta", 0.5177, 0.7558, 0.5173], ["O", 0.7654, 0.4657, 0.5669]]}, "definitions": "The barrier for holes is the channel's valence edge less the insulator's, and that for electrons is the insulator's conduction edge less the channel's. By our own rule, the glass's valence edge passes over one filled level for every 20 anions, which in oxides usually puts it 0.2 to 0.7 eV under the highest, and with nitrogen can put it further. Its conduction edge passes over up to as many empty levels that are spread over fewer than ten atoms.", "run_times": ["r²SCAN and HSE06 on the channel's crystal in our DFT code (8 atoms): 52 s on 16 vCPUs (AMD EPYC).", "melt, quench and vibrations of the glass with PET-MAD, 6 runs (102 atoms): 1,715 to 2,335 s each on 4 vCPUs (AMD EPYC).", "r²SCAN relaxation of the glass in our DFT code, 6 runs (102 atoms): 155 to 706 s each on 16 vCPUs (AMD EPYC, Intel Xeon).", "levels of the glass in our DFT code, once with HSE06 and twice with dielectric-dependent PBE0, 6 runs (102 atoms): 249 to 494 s each on 16 vCPUs (AMD EPYC, Intel Xeon).", "melt and quench of the insulator on the channel with PET-MAD, 10 runs (253 atoms): 790 to 1,786 s each on 16 vCPUs (AMD EPYC, Intel Xeon).", "r²SCAN relaxation of the stack in our DFT code, 10 runs (253 atoms): 319 to 765 s each on 16 vCPUs (AMD EPYC, Intel Xeon)."]}